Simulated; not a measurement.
{"formula": "Sc5GeS5", "space_group": "C2/m", "property": "plasma frequency and Fermi velocity", "method": {"name": "r²SCAN", "program": "The DFT code and BoltzTraP2 26.3.1", "known_error": "In our tests on 28 metals, its plasma frequencies missed the measured ones by 13% in the median and were mostly too high, most of all in the magnets Fe and FeSn, at 1.7 and 2.6 times the measured."}, "notes": ["BoltzTraP2 interpolated the bands from 2018 irreducible k-points. The sums over the Fermi surface are at 300 K, without spin–orbit coupling. The plasma frequency is Drude's, unscreened. All electrons are taken to have one mean free path λ, which isn't calculated. Correlations that make electrons heavier are left out."], "values": {"plasma_frequency_eV": 2.89, "rms_fermi_velocity_1e5_m_per_s": 5.46, "resistivity_times_mean_free_path_1e-16_ohm_m2": 32.8, "lowest_plasma_frequency_eV": 2.68, "highest_plasma_frequency_eV": 3.2, "resistivity_times_mean_free_path_along_best_axis_1e-16_ohm_m2": 27.1, "resistivity_times_mean_free_path_along_worst_axis_1e-16_ohm_m2": 38.2}, "structure": {"cell": {"a": 11.769, "b": 5.256, "c": 7.438, "beta": 108.38}, "sites": [["Sc", "2a", 0, 0, 0], ["Sc", "4i", 0.3346, 0, 0.6621], ["Sc", "4i", 0.3384, 0, 0.176], ["Ge", "2b", 0, 0.5, 0], ["S", "2d", 0, 0.5, 0.5], ["S", "4i", 0.17, 0, 0.3333], ["S", "4i", 0.1718, 0, 0.8406]], "relaxed_in": "r²SCAN", "starting_structure": "a calculated one from the Alexandria database"}, "ground_state": {"method": "r²SCAN", "program": "dft", "energy_above_hull_meV_per_atom": 6, "magnetic_order": "none"}, "notes_on_the_results": {"notes": ["The plasma frequency is 3.20 eV along b, 2.74 at 22° from the normal to the ab plane and 2.68 at 22° from a, with a root mean square of 2.89.", "The resistivity times λ is 27.1 × 10⁻¹⁶ Ω m² along b, 35.2 at 36° from the normal to the bc plane and 38.2 at 36° from c, with a harmonic mean of 32.8."]}, "run_times": {"this_property": ["r²SCAN single point with band energies, 7 runs (11 atoms, 240 k-points): from 13 s (bands at 112 k-points) to 59 s (bands at 2,018 k-points) on 16 vCPUs (AMD EPYC), summing to 2.8 min.", "BoltzTraP2, band interpolation and Boltzmann transport, 4 runs (11 atoms, 3 bands): from 2 s (112 irreducible k-points) to 17 s (2,018 irreducible k-points) on 4 vCPUs (AMD EPYC), summing to 25 s.", "Together these used 46 vCPU-minutes."]}}